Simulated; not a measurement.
{"formula": "K2Tm(CO3)(PO4)", "space_group": "P2_1/m", "property": "refractive index and optical absorption", "method": {"name": "r²SCAN by independent particles, moved to HSE06's gap, without excitons, local fields, phonons or spin–orbit coupling", "program": "our DFT code", "known_error": "We have no test with 4f electrons held in the core, and in our tests on 54 other crystals with direct gaps over 1.2 eV, it missed the refractive index measured below the gap by 3% on average."}, "notes": ["The 4f electrons of Tm are held in the core, so every transition from or to them is missing, and the real crystal can absorb light below these onsets.", "The onsets share the error of HSE06's gap. In our tests on 19 crystals other than halides to which it gave over 6 eV, HSE06 missed the measured gap, mostly an edge of absorption, by 0.65 eV on average, and was usually too narrow.", "The remaining notes are on the crystal's structure and ground state.", "Tm is calculated as trivalent, with its 4f electrons held in the core, so their moment and levels are left out. Its PAW file is pslibrary's, regenerated with an added f projector that was set by agreement with VASP.", "Tm's empty 4f level may really lie below the conduction band, and narrow the gap.", "The gap in r²SCAN is usually too narrow, unless a real 4f level lies inside it."], "values": {"refractive_index_at_long_wavelengths": 1.53, "electronic_permittivity": 2.34, "refractive_index_at_589_nm": 1.54, "refractive_index_at_589_nm_by_polarisation": {"along b": 1.5, "at 13° from a": 1.55, "at 13° from c": 1.57}, "birefringence_at_long_wavelengths": 0.066, "birefringence_at_589_nm": 0.07, "abbe_number": 69, "onset_of_direct_absorption_at_1_per_μm_eV": 7.32, "onset_above_band_gap_eV": 1.03, "onset_of_direct_absorption_at_10_per_μm_eV": 8.27, "direct_absorption_at_589_nm_per_μm": 0, "efficiency_of_an_ideal_solar_cell_0.5_μm_thick_by_direct_absorption_percent": 0.0}, "structure": {"cell": {"a": 5.647, "b": 6.994, "c": 9.961, "beta": 89.9}, "sites": [["K", "4f", 0.2558, 0.0197, 0.2185], ["Tm", "2e", 0.2067, 0.25, 0.6253], ["C", "2e", 0.2588, 0.25, 0.8932], ["P", "2e", 0.7144, 0.25, 0.4344], ["O", "2e", 0.0504, 0.25, 0.8374], ["O", "2e", 0.2916, 0.25, 0.0167], ["O", "2e", 0.4352, 0.25, 0.8065], ["O", "2e", 0.4405, 0.25, 0.4491], ["O", "2e", 0.8284, 0.25, 0.5759], ["O", "4f", 0.2071, 0.5683, 0.6406]], "relaxed_in": "r²SCAN", "starting_structure": "a calculated one from the Materials Project"}, "ground_state": {"method": "r²SCAN", "program": "our DFT code", "energy_above_hull_meV_per_atom": 46, "magnetic_order_without_4f_moments": "none"}, "notes_on_the_results": {"notes": ["Every transition is moved up by 1.16 eV, which makes the least direct gap 6.36 eV, as in HSE06. The band gap in HSE06 is 6.29 eV, and without phonons nothing is absorbed between the two.", "The transition across r²SCAN's least direct gap, at Γ, is forbidden or nearly so: its Kane energy 2|p|²/m is under 0.01 eV. The first transition at that point whose mean Kane energy is 1 eV or more lies 1.82 eV higher.", "Direct absorption that is under 1 per μm, but can still matter in a thick piece, begins at the least direct gap of 6.36 eV.", "Some polarisation reaches 1 per μm at 7.26 eV, and at 7.62 eV all of them do, a spread of 0.36 eV. The first polarisation lies at 17° from a and the last along b, 90° apart.", "Up to 13 eV, the mean ε₂, smoothed by 0.1 eV, has peaks of 2.5 at 9.0 eV, 2.0 at 10.0 eV and 2.2 at 10.5 eV."]}, "run_times": {"this_property": ["Our DFT code, HSE06 single point with band energies (24 atoms, 18 k-points, bands at 6 k-points): 3.6 min on 16 vCPUs (Intel Xeon).", "Our DFT code, r²SCAN single point with independent-particle optics (24 atoms, 48 k-points, 24-point k-mesh for the optics, 170 bands, k·p interpolation between the k-points): 2.7 min on 4 vCPUs (Intel Xeon).", "Our DFT code, r²SCAN single point with independent-particle optics (24 atoms, 48 k-points, 1 k-point for the optics, 59 empty bands): 78 s on 4 vCPUs (Intel Xeon).", "Together these used 74 vCPU-minutes."]}}